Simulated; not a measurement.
{"formula": "MgCoIO6", "space_group": "P312", "property": "electric field gradients and quadrupole couplings", "method": {"name": "r²SCAN", "program": "dft", "known_error": "In our tests on 74 crystals, 83 quadrupole couplings of various elements lay typically 10% from the measured ones, and within 25% four times in five, though small ones can be far off."}, "notes": ["The gradients are for atoms at rest. Vzz is the tensor's principal value of largest size. A coupling is the size of eQVzz/h, for the isotope's tabulated quadrupole moment Q (Stone, IAEA, INDC(NDS)-0833, 2021).", "Spin–orbit coupling is left out, which can move the gradients at and beside I. In our tests it moved some heavy elements' by next to nothing, and Bi's in Bi₂Se₃ by over half.", "The remaining notes are on the crystal's structure and ground state.", "The gap in r²SCAN is typically 20 to 30% too narrow, by our tests."], "caution": "Some of these results are doubtful; see the notes after them.", "values": {"sites": {"Mg": {"Vzz_1e21_V_per_m2": -0.33, "asymmetry": 0.0, "isotope": "25Mg", "quadrupole_coupling_size_MHz": 1.57, "highest_NQR_line_MHz": 0.471}, "Co": {"Vzz_1e21_V_per_m2": -0.83, "asymmetry": 0.0, "isotope": "59Co", "quadrupole_coupling_size_MHz": 8.44, "highest_NQR_line_MHz": 1.81}, "I": {"Vzz_1e21_V_per_m2": 4.0, "asymmetry": 0.0, "Vzz_axis": "along c", "isotope": "127I", "quadrupole_coupling_size_MHz": 66.5, "highest_NQR_line_MHz": 19.9}, "O": {"Vzz_1e21_V_per_m2": -13.2, "asymmetry": 0.92, "isotope": "17O", "quadrupole_coupling_size_MHz": 8.18, "highest_NQR_line_MHz": 2.19}}}, "structure": {"cell": {"a": 4.905, "c": 4.544}, "sites": [["Mg", "1a", 0, 0, 0], ["Co", "1d", "1/3", "2/3", 0.5], ["I", "1f", "2/3", "1/3", 0.5], ["O", "6l", 0.3566, 0.0005, 0.7282]], "relaxed_in": "r²SCAN", "starting_structure": "a calculated one, made by putting other elements into a structure from the Materials Project or the Crystallography Open Database and relaxing it with the learned potential PET-OMat"}, "ground_state": {"method": "r²SCAN", "program": "dft", "energy_above_hull_meV_per_atom": 0, "magnetic_order": "none"}, "notes_on_the_results": {"notes": ["By Löwdin's projections, I's p orbital along the axis of Vzz holds 0.82 electrons, and the two across it 0.83 each on average. These counts move charge from anions to cations, so they compare only between sites with like neighbours, and to about 0.03 electron. In our tests an imbalance of under 0.2 electron followed the gradient poorly.", "Where the asymmetry is near 1, Vzz's sign and axis say little."]}, "run_times": {"this_property": ["r²SCAN single point with electric field gradients (9 atoms, 8×8×8 k-mesh): 8 s on 4 vCPUs (AMD EPYC).", "r²SCAN single point (9 atoms, 8×8×8 k-mesh): 23 s on 4 vCPUs (Intel Xeon).", "Together these used 2.1 vCPU-minutes."]}}